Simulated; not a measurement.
{"formula": "W2Rh3Zn", "space_group": "P4/mmm", "property": "surface energy and work function", "of": {"face": "(1 0 1)", "termination": "WRh, with RhZn at 0.90 Å beneath it as cut"}, "method": {"name": "r²SCAN on a slab", "program": "dft", "known_error": "In our r²SCAN tests, work functions were 0.2 eV too low on average and up to 0.7 (37 faces of 16 crystals), and five elements' mean surface energies within 21% of measurement; compounds' are untested."}, "notes": ["The surface stress is rough: in our test on one face of a metal, it went from 0.8 to 1.9 N/m with the mesh and the thickness.", "The slab is bare and stoichiometric. A learned potential (PET-OMat) chose its cut and starting positions, from which r²SCAN relaxed it. A reconstruction may have been missed, and no other thickness was tried.", "The values leave out spin–orbit coupling."], "structure": {"cell": {"a": 2.781, "c": 11.019}, "sites": [["W", "2g", 0, 0, 0.1755], ["Rh", "1c", 0.5, 0.5, 0], ["Rh", "2h", 0.5, 0.5, 0.3413], ["Zn", "1b", 0, 0, 0.5]], "relaxed_in": "r²SCAN", "starting_structure": "a calculated one from the Alexandria database", "slab": {"atoms": 30, "thickness_A": 13.5, "surface_cell": {"a": 2.78, "b": 11.36, "gamma": 90.0}}}, "values": {"surface_energy_J_per_m2": 2.8, "work_function_eV": 4.28, "tensile_surface_stress_averaged_over_directions_N_per_m": 2.9, "outer_atoms_move_out_from_slab_middle_A": {"W": -0.18, "Rh": -0.09}}, "ground_state": {"method": "r²SCAN", "program": "dft", "energy_above_hull_meV_per_atom": 19, "magnetic_order": "none"}, "notes_on_the_results": {"notes": ["The cut breaks 25.3 W–Rh (2.68 to 2.76 Å), 12.7 Rh–Zn (2.63 Å), 9.5 Rh–Rh (2.78 Å), 6.3 W–W (2.78 Å) and 3.2 Zn–Zn (2.78 Å) bonds per nm², for the two new faces together."]}, "run_times": {"this_property": ["The learned potential PET-OMat, first guess at the structure, which DFT may not use (6 atoms): 9 s on 4 vCPUs (AMD EPYC).", "The learned potential PET-OMat, screening and relaxations of candidate slabs, 3 runs (at most 112 atoms): from 34 s (1 face) to 3.4 min (14 faces) on 16 vCPUs (AMD EPYC), summing to 4.8 min.", "r²SCAN relaxation in a fixed cell (6 atoms, 169 k-points, cell with vacuum, 4 steps): 25 s on 4 vCPUs (Intel Xeon).", "r²SCAN relaxation in a fixed cell, 3 runs (cell with vacuum): from 86 s (30 atoms, 52 k-points, 5 steps) to 4.1 min (60 atoms, 26 k-points, 7 steps) on 16 vCPUs (Intel Xeon), summing to 9.1 min.", "r²SCAN single point, 4 runs (6 atoms): from 29 s (2,400 k-points) to 73 s (2,500 k-points) on 4 vCPUs (Intel Xeon), summing to 2.9 min.", "r²SCAN single point, 4 runs: from 26 s to 78 s (both of those: 30 atoms, 100 k-points, cell with vacuum) on 16 vCPUs, summing to 3.2 min.", "Together these used 4.8 vCPU-hours.", "These runs were for 4 cuts of its faces together."]}}